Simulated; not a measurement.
{"material": "amorphous La₀.₇Zn₀.₃O₁.₁₆N₀.₁₃ on GaN", "family": "amorphous insulators on GaN and silicon carbide", "design": {"channel": "GaN", "host": "La", "guest": "Zn", "share": 0.3, "nitrogen": 0.1}, "what": "one cell of amorphous La₀.₇Zn₀.₃O₁.₁₆N₀.₁₃", "formula": "La30Zn13N6O49", "method": "Quenched from the melt with the learned potential PET-MAD, which also gave the vibrations, and relaxed with its cell in r²SCAN (our DFT code). The gap with vibrations is from one snapshot, so its difference from the gap at rest is noisy. A gap is at Γ. It passes over one filled level for every 20 anions, and up to as many empty ones that are spread over fewer than ten atoms. The optical permittivity is from r²SCAN in VASP.", "check_against_measurements": {"summary": "Barriers for holes were compared with 18 photoemission values from three groups, mostly of simple oxides on GaN. A change of insulator within one group's values was 0.63 eV off, against 1.03 eV for predicting no change, but among the metal oxides alone it was hardly better than predicting no change. Barriers for electrons failed the same check (1.6 eV off, no better than no change), and oxynitrides, the interface's own dipole and the other properties are unchecked.", "properties": {"barrier for holes": {"bar": "missed, with an error in a change of 0.63 eV, where 0.5 was allowed and predicting no change gives 1.03", "least_change_taken_as_resolved": "0.65 eV"}}, "failed": {"barrier for electrons": "an error in a change of 1.63 eV, against a bar of 0.50 and 1.60 for predicting no change"}}, "known_limit": "Against 12 measured cases on GaN and SiC, ten of this method's conduction edges were within about 0.8 eV, as often high as low. MgO's was about 3 eV too low, and that of an oxide of Al and Ti 1.5 eV too high. So a change in the barrier for electrons between insulators was no better than predicting none.", "caveats": ["By our own rule, a cell is partly crystallised if its cations' strongest Bragg peak is over half a perfect crystal's. Glassy ones have 0.15 to 0.4 of it, and some lie between.", "The hybrid's gaps of these glasses can miss those of real films by about 2 eV either way. Silica's is 9.9 eV against a measured 8.9 (Afanas'ev and Stesmans, 2000), and MgO's barriers on GaN are 2.3 eV for holes and 0.1 for electrons, against a measured 1.2 and 2.8 (Supardan and colleagues, 2019)."], "quench_ps": 13.8, "partly_crystallised": false, "density_g_cm3": 5.937, "optical_permittivity_zz": 4.425, "gap_ev": {"r2scan": 2.512, "hse06": 3.388, "dielectric_dependent_pbe0": 3.929, "dielectric_dependent_pbe0_with_vibrations": 3.901}, "cations": {"La": {"anions_around": 6.333, "median_bond_angstrom": 2.481}, "Zn": {"anions_around": 3.692, "median_bond_angstrom": 1.971}}, "largest_force_left_ev_angstrom": 0.029, "structure_from_learned_potential": {"lattice_angstrom": [[11.81, 0.0, 0.0], [0.0, 11.81, 0.0], [0.0, 0.0, 11.81]], "sites_fractional": [["O", 0.1794, 0.1083, 0.3568], ["La", 0.9649, 0.1997, 0.8221], ["N", 0.1254, 0.3312, 0.485], ["O", 0.8958, 0.5434, 0.7402], ["La", 0.1763, 0.7065, 0.62], ["Zn", 0.8469, 0.0477, 0.3973], ["N", 0.1362, 0.3082, 0.1789], ["La", 0.1907, 0.9795, 0.8482], ["O", 0.9705, 0.9744, 0.8152], ["O", 0.3408, 0.9426, 0.325], ["La", 0.3203, 0.2851, 0.9626], ["O", 0.8979, 0.1097, 0.5348], ["Zn", 0.4497, 0.1041, 0.7733], ["O", 0.9716, 0.7414, 0.5683], ["O", 0.2189, 0.6835, 0.8192], ["La", 0.3017, 0.4512, 0.4612], ["La", 0.0653, 0.5196, 0.1776], ["La", 0.2925, 0.7305, 0.3175], ["O", 0.9337, 0.3004, 0.6585], ["La", 0.2458, 0.2837, 0.6846], ["O", 0.122, 0.0966, 0.6438], ["O", 0.2528, 0.5337, 0.2831], ["Zn", 0.6971, 0.4214, 0.4667], ["La", 0.893, 0.2679, 0.1349], ["N", 0.9917, 0.6199, 0.0071], ["O", 0.4329, 0.1385, 0.6137], ["O", 0.1681, 0.7759, 0.1671], ["O", 0.2285, 0.5041, 0.0346], ["O", 0.414, 0.3953, 0.6143], ["Zn", 0.7912, 0.2324, 0.6138], ["Zn", 0.8984, 0.7392, 0.9422], ["O", 0.4343, 0.2803, 0.3908], ["La", 0.1271, 0.5133, 0.8564], ["N", 0.1036, 0.0335, 0.0425], ["N", 0.7594, 0.7387, 0.8635], ["O", 0.7745, 0.8985, 0.648], ["Zn", 0.9949, 0.7776, 0.4072], ["O", 0.3131, 0.1188, 0.0828], ["O", 0.6787, 0.0163, 0.3979], ["Zn", 0.0378, 0.2028, 0.5435], ["La", 0.5771, 0.4359, 0.1246], ["La", 0.774, 0.9581, 0.1746], ["La", 0.6089, 0.7323, 0.0385], ["O", 0.1487, 0.5088, 0.6484], ["O", 0.9071, 0.8589, 0.0661], ["O", 0.3123, 0.6443, 0.4955], ["La", 0.5342, 0.8909, 0.3302], ["O", 0.6868, 0.2783, 0.1193], ["La", 0.9703, 0.4705, 0.5717], ["La", 0.2918, 0.9967, 0.5188], ["O", 0.2943, 0.137, 0.8189], ["O", 0.5714, 0.6598, 0.6799], ["O", 0.1256, 0.3048, 0.8457], ["O", 0.7917, 0.5482, 0.4893], ["O", 0.6443, 0.9262, 0.0233], ["O", 0.6264, 0.4235, 0.9071], ["O", 0.1547, 0.84, 0.4356], ["La", 0.683, 0.2315, 0.9189], ["La", 0.7686, 0.6908, 0.6602], ["O", 0.8732, 0.328, 0.9418], ["O", 0.4372, 0.7509, 0.1623], ["O", 0.7551, 0.1428, 0.7516], ["La", 0.6409, 0.2141, 0.3133], ["O", 0.8259, 0.0925, 0.9946], ["O", 0.6449, 0.4403, 0.3075], ["Zn", 0.0116, 0.745, 0.1248], ["O", 0.3485, 0.8842, 0.9199], ["La", 0.4944, 0.503, 0.7725], ["Zn", 0.1431, 0.171, 0.0992], ["O", 0.3278, 0.4156, 0.8236], ["Zn", 0.2783, 0.4167, 0.1718], ["O", 0.6885, 0.7888, 0.2354], ["O", 0.9357, 0.9226, 0.338], ["Zn", 0.9606, 0.9977, 0.9897], ["La", 0.1167, 0.9571, 0.2521], ["O", 0.4851, 0.9075, 0.5283], ["La", 0.4475, 0.8038, 0.7414], ["O", 0.4689, 0.6636, 0.9062], ["La", 0.3563, 0.1583, 0.2662], ["O", 0.8942, 0.4407, 0.2178], ["O", 0.5507, 0.969, 0.7801], ["O", 0.8265, 0.1421, 0.2643], ["O", 0.9727, 0.6743, 0.2818], ["O", 0.4964, 0.1769, 0.9185], ["La", 0.7827, 0.6002, 0.2837], ["La", 0.8149, 0.5168, 0.9192], ["La", 0.7501, 0.9447, 0.8486], ["La", 0.3, 0.7032, 0.0069], ["O", 0.5321, 0.0619, 0.218], ["La", 0.6266, 0.0324, 0.5896], ["Zn", 0.1264, 0.2701, 0.338], ["O", 0.7106, 0.5772, 0.0937], ["O", 0.411, 0.3334, 0.1394], ["Zn", 0.5031, 0.2773, 0.5441], ["La", 0.4624, 0.0079, 0.0241], ["O", 0.2663, 0.8826, 0.6757], ["La", 0.9668, 0.944, 0.6175], ["N", 0.6679, 0.2694, 0.5158]]}, "structure_after_r2scan": {"lattice_angstrom": [[11.835, 0.463, 0.01], [0.463, 12.139, -0.177], [0.01, -0.177, 11.477]], "sites_fractional": [["O", 0.1523, 0.0914, 0.382], ["La", 0.9608, 0.2041, 0.7852], ["N", 0.1225, 0.3227, 0.4899], ["O", 0.9218, 0.5679, 0.7475], ["La", 0.1688, 0.7095, 0.6154], ["Zn", 0.8234, 0.0775, 0.4109], ["N", 0.1898, 0.3218, 0.1973], ["La", 0.1879, 0.9876, 0.8429], ["O", 0.9794, 0.9833, 0.8197], ["O", 0.3352, 0.9429, 0.331], ["La", 0.338, 0.275, 0.9823], ["O", 0.905, 0.1335, 0.5422], ["Zn", 0.445, 0.0955, 0.7854], ["O", 0.9659, 0.7519, 0.5616], ["O", 0.3031, 0.6426, 0.799], ["La", 0.2936, 0.4635, 0.4663], ["La", 0.091, 0.5243, 0.1594], ["La", 0.2955, 0.743, 0.3165], ["O", 0.8489, 0.3436, 0.6996], ["La", 0.2528, 0.268, 0.6709], ["O", 0.1251, 0.0975, 0.6485], ["O", 0.2652, 0.5512, 0.278], ["Zn", 0.6968, 0.4236, 0.4578], ["La", 0.8801, 0.2577, 0.1409], ["N", 0.0446, 0.6333, 0.9842], ["O", 0.4373, 0.1475, 0.624], ["O", 0.1782, 0.7889, 0.1602], ["O", 0.2545, 0.4909, 0.0316], ["O", 0.4143, 0.4077, 0.6098], ["Zn", 0.7624, 0.2398, 0.6127], ["Zn", 0.92, 0.6932, 0.9021], ["O", 0.413, 0.2811, 0.3942], ["La", 0.1578, 0.5107, 0.8406], ["N", 0.0294, 0.1067, 0.0963], ["N", 0.7715, 0.7409, 0.8677], ["O", 0.7708, 0.8919, 0.648], ["Zn", 0.9914, 0.7791, 0.3958], ["O", 0.2906, 0.1084, 0.0872], ["O", 0.6784, 0.0015, 0.4027], ["Zn", 0.0608, 0.1773, 0.5021], ["La", 0.5806, 0.4598, 0.1037], ["La", 0.7752, 0.9539, 0.188], ["La", 0.6396, 0.7225, 0.0429], ["O", 0.1563, 0.5225, 0.6209], ["O", 0.9416, 0.8905, 0.101], ["O", 0.3159, 0.6558, 0.4984], ["La", 0.5342, 0.8911, 0.3277], ["O", 0.6838, 0.2892, 0.109], ["La", 0.9737, 0.4468, 0.5896], ["La", 0.2714, 0.9818, 0.5191], ["O", 0.2858, 0.1372, 0.8277], ["O", 0.5772, 0.655, 0.7005], ["O", 0.0847, 0.3393, 0.7685], ["O", 0.7986, 0.5375, 0.4946], ["O", 0.6414, 0.9128, 0.0375], ["O", 0.6239, 0.4091, 0.8859], ["O", 0.1501, 0.838, 0.4398], ["La", 0.6743, 0.2183, 0.9161], ["La", 0.7748, 0.693, 0.6551], ["O", 0.8739, 0.3055, 0.9423], ["O", 0.4481, 0.7896, 0.155], ["O", 0.7414, 0.1279, 0.7355], ["La", 0.6021, 0.2311, 0.2866], ["O", 0.7965, 0.0746, 0.0005], ["O", 0.6508, 0.4624, 0.2981], ["Zn", 0.0244, 0.7513, 0.104], ["O", 0.342, 0.8707, 0.9151], ["La", 0.4727, 0.5086, 0.7764], ["Zn", 0.1395, 0.2005, 0.1127], ["O", 0.3223, 0.3798, 0.8209], ["Zn", 0.3161, 0.4235, 0.1853], ["O", 0.7018, 0.767, 0.2391], ["O", 0.9298, 0.9373, 0.3687], ["Zn", 0.9553, 0.0144, 0.9902], ["La", 0.0892, 0.965, 0.2447], ["O", 0.4764, 0.8974, 0.5347], ["La", 0.4451, 0.8024, 0.7178], ["O", 0.4936, 0.6069, 0.9773], ["La", 0.3216, 0.1572, 0.2884], ["O", 0.951, 0.4183, 0.2533], ["O", 0.5446, 0.9569, 0.7809], ["O", 0.7948, 0.1409, 0.2638], ["O", 0.9843, 0.6758, 0.2666], ["O", 0.4977, 0.1514, 0.9367], ["La", 0.8028, 0.5849, 0.2841], ["La", 0.8077, 0.4743, 0.8787], ["La", 0.7442, 0.9372, 0.858], ["La", 0.3183, 0.7006, 0.0076], ["O", 0.5089, 0.0645, 0.2295], ["La", 0.6161, 0.0283, 0.5938], ["Zn", 0.0851, 0.3367, 0.3306], ["O", 0.7522, 0.5501, 0.0792], ["O", 0.4482, 0.3309, 0.1472], ["Zn", 0.5018, 0.2813, 0.543], ["La", 0.4502, 0.9836, 0.0422], ["O", 0.2462, 0.8761, 0.6836], ["La", 0.9492, 0.9452, 0.604], ["N", 0.6585, 0.2763, 0.4921]]}, "run_times": ["r²SCAN and HSE06 on the channel's crystal in our DFT code (4 atoms): 11 s on 16 vCPUs (Intel Xeon).", "melt, quench and vibrations of the glass with PET-MAD, 6 runs (98 atoms): 1,803 to 2,011 s each on 4 vCPUs (AMD EPYC).", "r²SCAN relaxation of the glass in our DFT code, 6 runs (98 atoms): 229 to 930 s each on 16 vCPUs (AMD EPYC, Intel Xeon).", "levels of the glass in our DFT code, once with HSE06 and twice with dielectric-dependent PBE0, 6 runs (98 atoms): 443 to 724 s each on 16 vCPUs (AMD EPYC, Intel Xeon).", "melt and quench of the insulator on the channel with PET-MAD, 10 runs (284 atoms): 761 to 2,189 s each on 16 vCPUs (AMD EPYC, Intel Xeon).", "r²SCAN relaxation of the stack in our DFT code, 10 runs (374 atoms): 537 to 1,206 s each on 16 vCPUs (AMD EPYC, Intel Xeon)."]}